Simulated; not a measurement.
{"property": "core-level binding energies and their shifts (XPS)", "surface": "α-cristobalite SiO₂(101) with 4.9 single silanols per nm²", "species": "What this step leaves on the surface.", "step": "Addition across a double bond, on α-cristobalite SiO₂(101) with 4.9 single silanols per nm²: Mo(NtBu)₂(NMe₂)₂ binds at O–H, whose hydrogen goes to the ligand NtBu", "equation": "O–H* + Mo(NtBu)₂(NMe₂)₂ → O–Mo(NtBu)(NHtBu)(NMe₂)₂*", "notation": "A star marks what is bound to the surface. NtBu is tert-butylimido and NMe₂ is dimethylamido.", "molecules": ["Mo(NtBu)₂(NMe₂)₂, bis(tert-butylimido)bis(dimethylamido)molybdenum"], "structure_from": "r²SCAN+rVV10 in our DFT code relaxed it, after a search with a learned potential. In that functional the step's energy is -1.59 eV, where a negative one is downhill. That doesn't show that the step occurs, and the product may have lower forms.", "series": ["Core levels after a step on α-cristobalite SiO₂(101) with 4.9 single silanols per nm²: M(NtBu)₂(NMe₂)₂ binds at O–H, whose hydrogen goes to the ligand NtBu, changing the central atom M"], "slab": "The slab was cut from the bulk crystal, with two sheets of tetrahedra. Its lowest layers are held at the bulk's places, and their cut bonds are capped with H. Its top was annealed with the learned potential PET-MAD-S 1.6, and r²SCAN+rVV10 then chose among several forms. Here its cell has 64 O, 32 Si, 46 H, Mo, 12 C and 4 N in all, on 1.63 nm², which makes 0.61 of the added species per nm².", "definition": "A binding energy is the energy that takes one electron out of that atom's core shell, with the other electrons relaxed and the nuclei held, as in the main line of an X-ray photoelectron spectrum (XPS). It counts from the clean face's vacuum level, with the substrate's own lines held where they are on the clean face, as spectra are aligned in practice. A measured spectrum counts from the sample's Fermi level, and so lies several eV lower, so it's the distances between the lines here, the substrate's included, that compare with one. A shift is this line less the other, so that a positive one is a higher binding energy. Its initial-state part is the change in the depth of the shell's Kohn–Sham level without a hole, and its final-state part is the rest, which is negative where the hole is better screened. Satellites, multiplets and vibrations are left out.", "method": "Plane-wave PAW DFT in VASP 6.6.1, in r²SCAN, HSE06 and PBEsol, all on that one structure, with a cutoff of 450 eV, real-space projectors, Gaussian smearing of 0.05 eV, the Γ point, and the Coulomb kernel cut off across the vacuum. The PAW files are O, Si_GW, H, Mo_sv, C and N_GW. Each energy is the difference of two self-consistent total energies, with and without the hole (ΔSCF). The hole is spherical and has no spin, and the rest of the core is frozen. The runs have no spin. The electron leaves the slab. Our own classical correction turns the thin slab, with a hole in every cell, into a thick solid with one hole. It treats the hole as a charge in a layered dielectric (after Komsa and Pasquarello, Phys. Rev. Lett. 110, 095505, 2013), whose permittivity is the slab's own answer to a field in r²SCAN. With a hole the bands' fillings are held, with few or no empty bands, so VASP's warnings of too few bands and of their order are expected. The energy is minimised until a step gains under 3 meV, or for at most 16 steps (twice, if those still gain over 30), in PBEsol from the ground state's orbitals, and then in each other functional from the last one's. That aims at the state which grows out of the ground state, though where the hole pulls an empty level down, electrons can drift into it. Charges are Bader's, from critic2, and count the hole's own. They're only a rough guide to a shift, since a hole makes its atom's basin swell, and the border between two atoms of one element moves easily. So a species' gain of Bader electrons overstates what the hole draws from the slab, most of all where its atom is bonded to the surface. A bond here is a distance within about 0.4 Å of the sum of two covalent radii.", "scale": "", "known_errors": "Our lab check was on OH, water and small molecules on oxides, half of them on TiO₂. r²SCAN missed 14 measured shifts between two lines of one element in one sample by 0.30 eV on average, or 11% of their mean size (HSE06 by 0.31 eV and PBEsol by 0.29 eV), and by 1.1 at most, and had the right sign in 14 of the 14 of 0.2 eV or more. It missed 4 distances between lines of unlike elements by 0.34 eV on average, or 0.16% (HSE06 by 0.26 eV and PBEsol by 0.53 eV), and by 0.5 at most. That met our own marks. It had no case like this one, with such a species on this sort of substrate, so these values' errors may be larger. A transition metal's own line in a compound is less sure: r²SCAN missed 6 measured shifts of Ti, Cr, Fe and Co between gases by 0.45 eV on average, or 18% (HSE06 by 0.30 eV). The scale of Mo is set in a metallic crystal, and carries over to other materials less well. On such scales r²SCAN's binding energies of gases were off from measurements by -0.1 to +0.1 eV for Sn, -1.2 to -0.3 eV for Ti, -1.1 to -0.3 eV for Cr, +0.3 to +0.4 eV for Fe and +0.2 to +0.9 eV for Co (at most 0.3%), and no other element was tested. A distance between such a line and another element's has that error too, and shifts between like compounds should be surer. On the molecules by which we chose the PAW files, r²SCAN's shifts differed on average from those of all-electron PySCF, whose whole core relaxes, by 0.17 eV for Mo (3%; 4 molecules; 0.04 eV in the final-state part alone), 0.04 eV for N (1%; 8 molecules; 0.02 eV in the final-state part alone), 0.05 eV for C (1%; 10 molecules; 0.03 eV in the final-state part alone), 0.03 eV for O (2%; 8 molecules; 0.05 eV in the final-state part alone) and 0.18 eV for Si (7%; 6 molecules; 0.11 eV in the final-state part alone). In tests on a few insulators and semiconductors, a line moved by 0.03 eV on average and 0.16 at most with the holes twice as far apart, at the same coverage (21 holes, in PBEsol); by 0.03 eV on average and 0.10 at most with a thicker slab (9 holes, in PBEsol); by 0.01 eV on average and 0.08 at most with a finer k-mesh (15 holes, in PBEsol); by 0.03 eV on average and 0.13 at most with a cutoff of 600 eV and exact projectors (9 holes, in r²SCAN). Between our thin slabs of one compound, the distance of the substrate's own lines from each other varies by up to about 0.4 eV (0.7 in SrTiO₃). No shift of a surface species from a free molecule was checked against measurements, and such a one also has the error of the face's vacuum level. The lines are for this coverage, and include the field of the species in the other cells. In three PBEsol tests outside metals, a quarter of the coverage moved a line by 0.14 to 0.37 eV, or 14 to 27% of the species' change to the vacuum level. A line also depends on its structure: bonds 0.02 Å shorter moved one molecule's Hf 4f by 0.22 eV.", "substrate": {"about": "Its own lines are of a hole on one atom near the clean slab's middle, which is only 4 Å under its outermost atoms, moved by their initial-state shifts to the mean of that element's atoms there.", "binding_energy_eV": {"Si 2p3/2": {"r²SCAN": 108.64, "HSE06": 108.69, "PBEsol": 108.4}, "O 1s": {"r²SCAN": 537.97, "HSE06": 537.95, "PBEsol": 537.94}}, "electronic_permittivity_in_the_slab's_middle_in_r²SCAN": 2.2, "change_of_the_vacuum_level_from_the_clean_face's_in_r²SCAN_eV": -1.12}, "lines": [{"line": "Mo 3d5/2", "atom": "Mo1", "which_is": "Mo in C12H31MoN4, bonded to 4 N, and to O of the surface", "atoms_like_it_with_itself": 1, "bond_lengths_ang": {"N": [1.75, 1.96, 1.97, 2.03], "surface O": [2.05]}, "height_over_the_clean_face's_outermost_heavy_atom_ang": 2.2, "doubt": "The functionals differ by over 1 eV, which is far more than usual.", "binding_energy_eV": {"r²SCAN": 236.36, "HSE06": 237.02, "PBEsol": 235.92}, "shifts": [{"from": "free Mo(NtBu)2(NMe2)2's Mo bonded to 4 N", "eV": {"r²SCAN": 1.18, "HSE06": 1.27, "PBEsol": 1.08}, "initial-state_part_in_r²SCAN_eV": 1.91, "final-state_part_in_r²SCAN_eV": -0.73}], "in_r²SCAN": {"bader_charge_without_and_with_the_hole_e": [2.37, 2.0], "species'_gain_of_bader_electrons_with_the_hole": 0.18, "correction_for_the_hole's_images_already_included_eV": 2.34}}, {"line": "N 1s", "atom": "N2", "which_is": "N in C12H31MoN4, bonded to H, C and Mo", "atoms_like_it_with_itself": 1, "bond_lengths_ang": {"H": [1.02], "C": [1.48], "Mo": [2.03]}, "hydrogen_bonds": ["accepted from O, 1.80 Å from the H"], "height_over_the_clean_face's_outermost_heavy_atom_ang": 1.5, "binding_energy_eV": {"r²SCAN": 403.02, "HSE06": 403.11, "PBEsol": 403.11}, "shifts": [{"from": "free Mo(NtBu)2(NMe2)2's N bonded to C and Mo", "eV": {"r²SCAN": 0.94, "HSE06": 0.91, "PBEsol": 0.83}, "initial-state_part_in_r²SCAN_eV": 1.01, "final-state_part_in_r²SCAN_eV": -0.07}], "in_r²SCAN": {"bader_charge_without_and_with_the_hole_e": [-1.22, -1.21], "species'_gain_of_bader_electrons_with_the_hole": 0.11, "correction_for_the_hole's_images_already_included_eV": 2.29}}, {"line": "C 1s", "atom": "C3", "which_is": "C in C12H31MoN4, bonded to 3 H and N", "atoms_like_it_with_itself": 4, "bond_lengths_ang": {"H": [1.09, 1.1, 1.1], "N": [1.45]}, "height_over_the_clean_face's_outermost_heavy_atom_ang": 1.1, "binding_energy_eV": {"r²SCAN": 290.64, "HSE06": 290.67, "PBEsol": 290.56}, "shifts": [{"from": "free Mo(NtBu)2(NMe2)2's C bonded to 3 H and N", "eV": {"r²SCAN": -0.13, "HSE06": -0.11, "PBEsol": -0.18}, "initial-state_part_in_r²SCAN_eV": 0.63, "final-state_part_in_r²SCAN_eV": -0.76}], "in_r²SCAN": {"bader_charge_without_and_with_the_hole_e": [0.43, -0.74], "species'_gain_of_bader_electrons_with_the_hole": 0.06, "range_of_the_like_atoms'_initial-state_shifts_from_this_one_eV": [-0.04, 0.42], "correction_for_the_hole's_images_already_included_eV": 2.26}}, {"line": "N 1s", "atom": "N4", "which_is": "N in C12H31MoN4, bonded to 2 C and Mo", "atoms_like_it_with_itself": 1, "bond_lengths_ang": {"C": [1.45, 1.45], "Mo": [1.97]}, "height_over_the_clean_face's_outermost_heavy_atom_ang": 1.9, "binding_energy_eV": {"r²SCAN": 403.39, "HSE06": 403.47, "PBEsol": 403.52}, "shifts": [{"from": "free Mo(NtBu)2(NMe2)2's N bonded to 2 C and Mo", "eV": {"r²SCAN": 0.33, "HSE06": 0.35, "PBEsol": 0.28}, "initial-state_part_in_r²SCAN_eV": 1.08, "final-state_part_in_r²SCAN_eV": -0.75}], "in_r²SCAN": {"bader_charge_without_and_with_the_hole_e": [-1.21, -1.17], "species'_gain_of_bader_electrons_with_the_hole": 0.1, "correction_for_the_hole's_images_already_included_eV": 2.31}}, {"line": "N 1s", "atom": "N5", "which_is": "N in C12H31MoN4, bonded to 2 C and Mo", "atoms_like_it_with_itself": 1, "bond_lengths_ang": {"C": [1.45, 1.46], "Mo": [1.96]}, "height_over_the_clean_face's_outermost_heavy_atom_ang": 2.4, "binding_energy_eV": {"r²SCAN": 403.74, "HSE06": 403.83, "PBEsol": 403.88}, "shifts": [{"from": "free Mo(NtBu)2(NMe2)2's N bonded to 2 C and Mo", "eV": {"r²SCAN": 0.68, "HSE06": 0.7, "PBEsol": 0.64}, "initial-state_part_in_r²SCAN_eV": 1.44, "final-state_part_in_r²SCAN_eV": -0.76}], "in_r²SCAN": {"bader_charge_without_and_with_the_hole_e": [-1.2, -1.16], "species'_gain_of_bader_electrons_with_the_hole": 0.1, "correction_for_the_hole's_images_already_included_eV": 2.32}}, {"line": "N 1s", "atom": "N6", "which_is": "N in C12H31MoN4, bonded to C and Mo", "atoms_like_it_with_itself": 1, "bond_lengths_ang": {"C": [1.44], "Mo": [1.75]}, "height_over_the_clean_face's_outermost_heavy_atom_ang": 3.9, "binding_energy_eV": {"r²SCAN": 403.34, "HSE06": 403.55, "PBEsol": 403.48}, "shifts": [{"from": "free Mo(NtBu)2(NMe2)2's N bonded to C and Mo", "eV": {"r²SCAN": 1.27, "HSE06": 1.36, "PBEsol": 1.2}, "initial-state_part_in_r²SCAN_eV": 1.88, "final-state_part_in_r²SCAN_eV": -0.61}], "in_r²SCAN": {"bader_charge_without_and_with_the_hole_e": [-1.06, -1.03], "species'_gain_of_bader_electrons_with_the_hole": 0.18, "correction_for_the_hole's_images_already_included_eV": 2.33}}, {"line": "C 1s", "atom": "C7", "which_is": "C in C12H31MoN4, bonded to N and 3 C", "atoms_like_it_with_itself": 1, "bond_lengths_ang": {"N": [1.48], "C": [1.52, 1.53, 1.53]}, "height_over_the_clean_face's_outermost_heavy_atom_ang": 2.3, "binding_energy_eV": {"r²SCAN": 291.1, "HSE06": 291.2, "PBEsol": 291.16}, "shifts": [{"from": "free Mo(NtBu)2(NMe2)2's C bonded to N and 3 C", "eV": {"r²SCAN": 0.11, "HSE06": 0.1, "PBEsol": 0.05}, "initial-state_part_in_r²SCAN_eV": 0.6, "final-state_part_in_r²SCAN_eV": -0.49}], "in_r²SCAN": {"bader_charge_without_and_with_the_hole_e": [0.39, -0.71], "species'_gain_of_bader_electrons_with_the_hole": 0.08, "correction_for_the_hole's_images_already_included_eV": 2.31}}, {"line": "C 1s", "atom": "C8", "which_is": "C in C12H31MoN4, bonded to N and 3 C", "atoms_like_it_with_itself": 1, "bond_lengths_ang": {"N": [1.44], "C": [1.54, 1.54, 1.54]}, "height_over_the_clean_face's_outermost_heavy_atom_ang": 5.3, "binding_energy_eV": {"r²SCAN": 292.01, "HSE06": 292.16, "PBEsol": 292.06}, "shifts": [{"from": "free Mo(NtBu)2(NMe2)2's C bonded to N and 3 C", "eV": {"r²SCAN": 1.01, "HSE06": 1.06, "PBEsol": 0.95}, "initial-state_part_in_r²SCAN_eV": 1.52, "final-state_part_in_r²SCAN_eV": -0.51}], "in_r²SCAN": {"bader_charge_without_and_with_the_hole_e": [0.43, -0.67], "species'_gain_of_bader_electrons_with_the_hole": 0.13, "correction_for_the_hole's_images_already_included_eV": 2.47}}, {"line": "C 1s", "atom": "C9", "which_is": "C in C12H31MoN4, bonded to 3 H and C", "atoms_like_it_with_itself": 3, "bond_lengths_ang": {"H": [1.09, 1.09, 1.09], "C": [1.53]}, "height_over_the_clean_face's_outermost_heavy_atom_ang": 3.1, "binding_energy_eV": {"r²SCAN": 289.99, "HSE06": 290.03, "PBEsol": 289.96}, "shifts": [{"from": "free Mo(NtBu)2(NMe2)2's C bonded to 3 H and C", "eV": {"r²SCAN": 0.11, "HSE06": 0.11, "PBEsol": 0.04}, "initial-state_part_in_r²SCAN_eV": 0.61, "final-state_part_in_r²SCAN_eV": -0.5}], "in_r²SCAN": {"bader_charge_without_and_with_the_hole_e": [0.04, -1.08], "species'_gain_of_bader_electrons_with_the_hole": 0.08, "range_of_the_like_atoms'_initial-state_shifts_from_this_one_eV": [-0.15, 0.05], "correction_for_the_hole's_images_already_included_eV": 2.35}}, {"line": "C 1s", "atom": "C10", "which_is": "C in C12H31MoN4, bonded to 3 H and C", "atoms_like_it_with_itself": 3, "bond_lengths_ang": {"H": [1.09, 1.09, 1.09], "C": [1.54]}, "height_over_the_clean_face's_outermost_heavy_atom_ang": 5.8, "binding_energy_eV": {"r²SCAN": 290.76, "HSE06": 290.83, "PBEsol": 290.74}, "shifts": [{"from": "free Mo(NtBu)2(NMe2)2's C bonded to 3 H and C", "eV": {"r²SCAN": 0.88, "HSE06": 0.91, "PBEsol": 0.82}, "initial-state_part_in_r²SCAN_eV": 1.36, "final-state_part_in_r²SCAN_eV": -0.48}], "in_r²SCAN": {"bader_charge_without_and_with_the_hole_e": [-0.01, -1.07], "species'_gain_of_bader_electrons_with_the_hole": 0.11, "range_of_the_like_atoms'_initial-state_shifts_from_this_one_eV": [-0.05, 0.03], "correction_for_the_hole's_images_already_included_eV": 2.51}}, {"line": "O 1s", "atom": "O11", "which_is": "surface O bonded to Si, and to Mo of the species", "atoms_like_it_with_itself": 1, "bond_lengths_ang": {"Si": [1.58], "species Mo": [2.05]}, "height_over_the_clean_face's_outermost_heavy_atom_ang": 0.2, "binding_energy_eV": {"r²SCAN": 535.61, "HSE06": 535.6, "PBEsol": 535.72}, "shifts": [{"from": "the substrate's own line", "eV": {"r²SCAN": -2.37, "HSE06": -2.35, "PBEsol": -2.22}, "initial-state_part_in_r²SCAN_eV": -1.4, "final-state_part_in_r²SCAN_eV": -0.97}], "in_r²SCAN": {"bader_charge_without_and_with_the_hole_e": [-1.47, -0.85], "correction_for_the_hole's_images_already_included_eV": 2.23}}], "agreement_of_the_functionals": {"shifts_whose_sign_they_agree_on": 9, "shifts_whose_sign_they_disagree_on": 0, "other_shifts_within_0.1_eV_of_zero_in_one_or_more": 2, "their_mean_span": "0.10 eV, or 13% of the shifts' mean size"}, "clean_face's_top_atoms'_binding_energies_in_r²SCAN_eV": ["O bonded to H and Si, 0.3 Å deep: 538.52", "O bonded to 2 Si, 1.3 Å deep: 538.13", "O bonded to 2 Si, 1.9 Å deep: 538.04", "O bonded to 2 Si, 2.9 Å deep: 537.98"], "structure": {"about": "In Å, with z along the outward normal. The atoms with lines are numbered, and the rest of the species and the slab's nearest atoms follow.", "cell_ang": [[12.857, 0.0, 0.0], [-2.052, 12.692, 0.0], [0.0, 0.0, 26.0]], "atoms": ["Mo1 0.00 0.00 0.00", "N2 -1.24 -1.47 -0.65", "C3 0.23 2.84 -1.01", "N4 -0.58 1.86 -0.30", "N5 1.90 -0.40 0.28", "N6 -0.42 -0.02 1.70", "C7 -1.88 -2.56 0.12", "C8 -0.61 0.17 3.12", "C9 -0.84 -3.35 0.92", "C10 0.51 1.11 3.60", "O11 0.49 0.00 -1.99", "H -0.77 -1.88 -1.46", "C -0.53 -1.17 3.86", "C -1.96 0.83 3.43", "H 0.41 -1.68 3.68", "H -1.35 -1.83 3.57", "H -0.62 -0.98 4.94", "H 0.49 2.04 3.04", "H 0.36 1.34 4.66", "H 1.49 0.65 3.48", "H -2.79 0.27 2.99", "H -2.00 1.85 3.06", "H -2.10 0.85 4.51", "C -2.95 -1.97 1.03", "C -2.56 -3.51 -0.86", "H -2.51 -1.26 1.73", "H -3.70 -1.44 0.44", "H -3.45 -2.76 1.60", "H -0.12 -3.80 0.23", "H -0.30 -2.69 1.60", "H -1.31 -4.14 1.50", "H -3.32 -3.00 -1.45", "H -3.03 -4.34 -0.33", "H -1.82 -3.94 -1.54", "C -1.59 2.52 0.49", "H 0.53 3.64 -0.33", "H 1.14 2.39 -1.41", "H -0.32 3.29 -1.84", "H -1.16 3.04 1.36", "H -2.34 1.81 0.85", "H -2.11 3.26 -0.12", "C 2.98 -0.21 -0.68", "C 2.46 -0.99 1.49", "H 2.65 0.31 -1.57", "H 3.42 -1.17 -0.96", "H 3.78 0.38 -0.20", "H 1.69 -1.22 2.21", "H 3.20 -0.32 1.94", "H 2.99 -1.92 1.23", "Si 0.62 0.58 -3.46", "H -2.43 -0.72 -1.77", "O 1.89 1.60 -3.51", "O 0.64 -3.63 -2.41", "O -3.45 2.93 -2.18", "H -3.10 2.03 -2.09", "O 4.02 -3.36 -2.15", "O -1.86 4.71 -3.47", "O -0.72 1.42 -3.89", "O 0.82 -0.56 -4.61", "O -3.56 -4.82 -3.50", "O -2.38 -2.45 -3.99", "O -3.07 -0.36 -2.45", "H 1.53 -3.36 -2.13", "O -1.04 -4.64 -4.18", "Si -2.50 -4.01 -4.42", "O 0.66 4.90 -4.16", "O 3.02 -1.75 -3.91", "Si 4.34 -2.62 -3.57", "Si -3.21 -1.06 -3.90", "Si -3.12 3.69 -3.58", "Si 0.50 -4.25 -3.91", "O 5.61 -1.63 -3.47", "H 4.26 -4.30 -2.08"]}, "run_times": ["the ground state of a slab in VASP, in PBEsol and then r²SCAN and then HSE06, with its answer to a field (159 atoms): 2,319 s on 16 vCPUs (AMD EPYC).", "a core hole of a slab in VASP, in PBEsol and then r²SCAN and then HSE06, 11 runs (159 atoms): 1,089 to 2,083 s each on 16 vCPUs (AMD EPYC, Intel Xeon)."]}